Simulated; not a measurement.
{"reaction": "[Hf(H₃SiO₄)(OH)(H₂O)₅]²⁺ ⇌ [Hf(H₃SiO₄)(OH)₂(H₂O)₃]⁺ + H₂O + H⁺", "what": "Loss of a proton from Hf(IV) with 1 × silicate, at a net charge of +2", "ligand": {"name": "silicate", "as_a_neutral_molecule": "H₄SiO₄", "SMILES_without_its_movable_protons,_and_with_its_donors_numbered": "[O-:1][Si]([O-:2])([O-:3])[O-:4]"}, "about": "An equilibrium in water at 25 °C and infinite dilution, of the sort that decides what wet etches, cleans and polishes dissolve and keep in solution. A complex here has one central atom, and is given in its lowest form found, with whatever number of bound waters that has. Ions and ligands are crossed to fill series, so many of these species would really precipitate, polymerise or react further, or form too slowly to be seen, and none of that is considered.", "series": ["Loss of a proton from M(IV) with 1 × silicate, at a net charge of +2", "Loss of a proton from Hf(IV) with 1 × L, at a net charge of +2", "Loss of a proton from Hf(IV) with n × silicate, at a net charge of +2", "Loss of a proton from Hf(IV) with 1 × silicate, at a net charge of q"], "method": {"solvent": "There are two models of the water, both inside a continuum. The fuller one gives each solute 12 explicit outer waters, beyond any that are bound to its centre. The other has no outer waters. The continuum has no hydrogen bonds, and hydrates small or highly charged ions too weakly, so without outer waters a reaction that neutralises charge is often too favourable by many powers of ten.", "structures": "The learned potential OrbMol-v2, with a cheap continuum and corrections from DFT, searched the number of bound waters, the donors, the protons' places, the shape and the conformation. The lowest forms were then relaxed in B3LYP-D4 by PySCF, in C-PCM water with SMD's radii, with def2-SVP on H to F, def2-TZVP on heavier atoms (less the main groups' f functions), and diffuse functions on N, chalcogens and halogens. They were ranked by their free energy in ωB97M-V, the main method, less 8 kJ/mol for each bound water, which is our estimate of its gain from outer waters. The lowest was given outer waters, as were any close second and any likely form with one or two more bound waters, which may last only among outer ones. The lowest of those was then taken, by that method and the potential's vibrations, or by DFT's own where those were in doubt. It's used in every method. The model with no outer waters uses the form from which that cluster was begun, which needn't be its own lowest. Except under its clusters, a species is described below as it is with no outer waters.", "outer_waters": "The learned potential searched about 250 arrangements of the outer waters on that form, and B3LYP-D4 relaxed the whole of the likeliest cluster in which the solute keeps its protons and ligands. Its vibrations are from one-sided differences of DFT's forces, less the potential's estimate of their anharmonic error. A solute X has the chemical potential of X(H₂O)₁₂, less that of (H₂O)₁₂ at a twelfth of the liquid's concentration. One minimum so stands for the liquid's many arrangements. Bound waters may come off as it relaxes, which leaves more than 12 outer ones, and those further ones are subtracted at water's own chemical potential. The solute's conformation isn't searched again among the waters, so it may keep an inner hydrogen bond that they would really open. A free ligand, or an ion with only water's ligands, usually has the mean of two or three independent searches. Any CCSD(T) value with outer waters is ωB97M-V's, plus what CCSD(T) changes in the reaction without them, in which each proton is for this counted as H₃O⁺ less H₂O. There is none if a species has another form among the waters.", "free_energies": "All methods share the terms for nuclear motion: a rigid rotor with B3LYP-D4's unscaled harmonic vibrations, from differences of its forces, with Grimme's free-rotor entropy for modes under about 100 cm⁻¹. Small imaginary wavenumbers, which waters' nearly free turns often give, count as real. The terms include the spin's multiplicity and the symmetry number, which for a complex and its clusters is that of its donors on the nearest ideal polyhedron, halved if it's chiral and its ligand isn't. A linear complex has the whole molecule's, if that is larger. Other forms, conformers and orbital degeneracy aren't counted. Solutes are at 1 mol/L, and water is the pure liquid.", "stand_ins": "So it searched again, with a closed-shell element standing in for the centre, for the outer waters of [Hf(H₃SiO₄)(OH)(H₂O)₅]²⁺, and for the outer waters of [Hf(H₃SiO₄)(OH)₂(H₂O)₃]⁺. DFT relaxed both results with the real element, and the second was taken if it was clearly lower or a new form.", "energies": "Final energies are single points by PySCF, in the def2-TZVPD basis with density fitting, in SMD's continuum of water at 25 °C, with SMD18's radii for Br and I and at least 2 Å for each metal. Elements past Kr have def2's scalar-relativistic core potentials, and there is no other relativity, no spin–orbit coupling and no counterpoise correction. The second continuum is C-PCM, with 1.2 times the van der Waals radii (1.32 Å for H, and at least 2.4 Å for metals) and no surface tensions. The values in a vacuum are on the same structures. There most ions with two or more negative charges don't bind their last electrons, which only the basis holds in. CCSD(T) is a composite estimate of its basis limit in a vacuum, with ωB97M-V's solvation energy added: Hartree–Fock in quadruple zeta, MP2's correlation extrapolated from triple and quadruple zeta (both by PySCF), and Psi4's DLPNO-CCSD(T) less its local MP2 in triple zeta, with its normal cut-offs, but for a tight one on pairs and looser ones on triples. The bases are jun-cc-pV(n+d)Z for H, B to F and Al to Cl, cc-pwCVnZ for the d block, and aug-cc-pwCVnZ less its highest diffuse shell for the heavier p block, with core potentials from Cu on. The d block's outer cores and the heavier p block's d shells are correlated, and other cores are frozen. On 14 small reactions of ours, the local approximation was 0.014 eV (0.6% of their mean size) from canonical CCSD(T) on average, and at most 0.04 eV (3%), and bound every complex a little too weakly. ωB97M-V was repeated in def2-QZVPPD, as a check of the basis. Psi4 repeated ωB97M-V as a second code, with PCMSolver's IEF-PCM on the same spheres, in the median of five tilings. It began from PySCF's orbitals in a small basis, and took from PySCF SMD's surface tensions and any core potentials' integrals.", "water": "With outer waters, a water molecule's chemical potential is the step from (H₂O)₁₂ to (H₂O)₁₃, by the means of about 16 searches of each. Without them, it's that of one molecule in the continuum, at 55.34 mol/L.", "protons": "With outer waters, the proton's chemical potential is calculated, as the step from (H₂O)₁₂ to H⁺(H₂O)₁₂. Without them it isn't calculated: its hydration free energy is −1112.5 kJ/mol, which Tissandier and colleagues derived from measurements (as given by Kelly, Cramer and Truhlar, J. Phys. Chem. B 111, 408).", "properties": "Charges, spins and Wiberg's bond orders are of ωB97M-V's orbitals in SMD, in intrinsic atomic orbitals that are built on the free atoms' Hartree–Fock orbitals. The frontier levels are that calculation's too, where the lowest empty one is often a diffuse state, and the dipole is about the centre of mass.", "tests": "Of 464 species that were searched again with twice the starts, 13 came out over 14 kJ/mol lower with outer waters, which is 2.5 powers of ten in a constant, and 13 as much higher. The largest fall was 25 kJ/mol. Of 925 searches of outer waters on ions that had several, 1 ended over 25 kJ/mol above their middle one, or the lower of two. Such a stray is left out, but wouldn't be noticed in a complex with a ligand, which nearly always has only one. In 189 reactions with no outer waters, ωB97M-V/def2-QZVPPD was 2.9 kJ/mol from the main method on average (4.2% of their free energies' mean size). In 189 reactions with no outer waters, ωB97M-V by Psi4 was 0.9 kJ/mol from the main method on average (1.3% of their free energies' mean size).", "runs": "The runs below include those on rival forms, whose warnings needn't apply to the forms that are used."}, "doubts": ["Some of these results are doubtful; see the notes after them."], "results": [{"model": "with 12 outer waters", "equation": "[Hf(H₃SiO₄)(OH)(H₂O)₅]²⁺ ⇌ [Hf(H₃SiO₄)(OH)₂(H₂O)₃]⁺ + H₂O + H⁺", "known_error": "Against 183 pKa values of complexes and oxoacids that were measured, or follow from measured constants, ωB97M-V's values with 12 outer waters were 1.6 powers of ten off on average (26% of their mean size), with a mean error of −0.3. The other methods' average misses were: PBE0-D3(BJ) 2.2, r²SCAN-D4 2.6, CCSD(T) 2.1 (on 81). Between like-charged cases that differ only in the ion or the ligand, the 1548 changes were off by 55% of their measured mean size, and 90% of the 1221 of a power of ten or more had the right sign. Within one oxidation state, the 563 changes were off by 80% of their measured mean size, and 85% of the 362 of a power of ten or more had the right sign. The check of ωB97M-V, whose marks were 2 powers of ten, 50% and 85%, was missed. For the 27 with this case's charges, the mean error was −0.4, with a standard deviation of 1.6. For the 2 with this ligand, the mean error was +1.0. Too few have this ion to give an error for those.", "scatter": "Independent searches of one solute's outer waters scatter by about 6 kJ/mol, which here is a standard deviation of about 1.4 in the value.", "pKa": {"ωB97M-V": -0.1, "PBE0-D3(BJ)": -2.7, "r²SCAN-D4": -1.7, "CCSD(T)": -1.0}, "agreement": "The 4 methods agree in sign, and span 2.6. They share the structures and the model of the water, whose errors aren't in that spread."}, {"model": "with no outer waters", "equation": "[Hf(H₃SiO₄)(OH)(H₂O)₅]²⁺ ⇌ [Hf(H₃SiO₄)(OH)₂(H₂O)₃]⁺ + H₂O + H⁺", "known_error": "Against 184 pKa values of complexes and oxoacids that were measured, or follow from measured constants, ωB97M-V's values with no outer waters were 3.7 powers of ten off on average (61% of their mean size), with a mean error of −1.6. The other methods' average misses were: PBE0-D3(BJ) 3.7, r²SCAN-D4 3.6, LC-ωPBE-D3(BJ) 3.8, CCSD(T) 4.3 (on 98). Between like-charged cases that differ only in the ion or the ligand, the 1583 changes were off by 91% of their measured mean size, and 87% of the 1256 of a power of ten or more had the right sign. Within one oxidation state, the 564 changes were off by 118% of their measured mean size, and 85% of the 363 of a power of ten or more had the right sign. The check of ωB97M-V, whose marks were 2 powers of ten, 50% and 85%, was missed. For the 27 with this case's charges, the mean error was −3.1, with a standard deviation of 2.6. For the 2 with this ligand, the mean error was +2.7. Too few have this ion to give an error for those.", "pKa": {"ωB97M-V": -4.0, "PBE0-D3(BJ)": -2.5, "r²SCAN-D4": -2.4, "LC-ωPBE-D3(BJ)": -2.1, "CCSD(T)": -3.2}, "agreement": "The 5 methods agree in sign, and span 1.9, or 48% of ωB97M-V's value. They share the structures and the model of the water, whose errors aren't in that spread.", "in_another_continuum": {"ωB97M-V in C-PCM": -7.9}, "repeats": {"ωB97M-V": -3.95, "ωB97M-V/def2-QZVPPD": -3.22, "ωB97M-V by Psi4": -4.23}}], "free_energy's_parts_kJ_per_mol": {"ωB97M-V energy in a vacuum": 662.4, "ωB97M-V SMD solvation": 521.1, "the protons' cited hydration": -1112.5, "B3LYP-D4 nuclear motion, with spin and symmetry": -93.5, "total with no outer waters": -22.5, "ωB97M-V change to the model with outer waters": 22.0, "total with 12 outer waters": -0.6}, "species": [{"species": "[Hf(H₃SiO₄)(OH)(H₂O)₅]²⁺", "spin": "singlet", "coordination_number": 7, "shape": "distorted pentagonal bipyramidal", "opposite_each_other": ["H₂O and OH"], "bonds_to_the_centre": [{"donor": "O of H₃SiO₄", "B3LYP-D4_lengths_Å": [2.015], "ωB97M-V_bond_orders": [0.77]}, {"donor": "OH", "B3LYP-D4_lengths_Å": [1.972], "ωB97M-V_bond_orders": [0.94]}, {"donor": "H₂O", "B3LYP-D4_lengths_Å": [2.22, 2.255, 2.267, 2.307, 2.313], "ωB97M-V_bond_orders": [0.42, 0.38, 0.35, 0.34, 0.33]}], "ωB97M-V_charges_e": {"Hf": 1.8, "H₃SiO₄": -0.43, "H₂O, on average": 0.21, "OH": -0.41}, "the_ligands'_movable_protons_are_on": {"O": 3}, "most_positive_proton": {"on": "O", "ωB97M-V_charge_e": 0.45, "B3LYP-D4_bond_length_Å": 0.972}, "ωB97M-V_levels_eV": {"highest filled": -11.281, "lowest empty": 0.287}, "ωB97M-V_dipole_D": 21.88, "ωB97M-V_SMD_solvation_energy_kJ_per_mol": -996.5, "CCSD_T1_diagnostic": 0.0132, "B3LYP-D4_zero_point_energy_kJ_per_mol": 482.1, "symmetry_number": 1, "searched": {"relaxations by the learned potential": 440, "constitutions ranked by DFT": 34, "forms that DFT began to relax": 9}, "other_forms": [{"form": "[Hf(H₃SiO₄)(OH)(H₂O)₆]²⁺", "spin": "singlet", "shape": "dodecahedral", "donors": {"O of H₃SiO₄": 1, "H₂O": 6, "OH": 1}, "the_ligands'_movable_protons_are_on": {"O": 3}, "free_energy_above_it_with_no_outer_waters_kJ_per_mol": {"ωB97M-V": 7.7, "PBE0-D3(BJ)": 16.2, "r²SCAN-D4": 8.1, "LC-ωPBE-D3(BJ)": 15.2}}, {"form": "[Hf(H₃SiO₄)(OH)(H₂O)₄]²⁺", "spin": "singlet", "shape": "octahedral", "donors": {"O of H₃SiO₄": 1, "H₂O": 4, "OH": 1}, "the_ligands'_movable_protons_are_on": {"O": 3}, "free_energy_above_it_with_no_outer_waters_kJ_per_mol": {"ωB97M-V": 4.3, "PBE0-D3(BJ)": 0.1, "r²SCAN-D4": 7.8, "LC-ωPBE-D3(BJ)": -1.5}}], "B3LYP-D4_harmonic_wavenumbers_cm⁻¹": "38 46 64 81 102 120 126 136 146 157 166 175 182 190 196 205 206 207 227 243 267 284 297 298 304 314 316 322 327 344 350 352 367 371 385 405 419 433 474 544 578 593 602 620 648 765 780 816 842 864 892 944 1018 1564 1567 1570 1571 1602 3302 3735 3736 3737 3739 3798 3809 3812 3813 3815 3816 3818 3819 3826", "B3LYP-D4_atoms_Å": "Hf 0.000 0.000 0.000; O -1.481 0.749 -1.143; Si -2.157 1.159 -2.538; O -2.895 2.618 -2.532; O -0.886 1.117 -3.601; O -3.378 0.177 -3.008; O 2.055 -1.062 0.011; O 1.362 1.741 0.504; O 0.449 -0.536 2.199; O -0.690 -1.837 -0.191; O -1.359 1.117 1.410; O 1.023 0.330 -1.943; H -0.327 -2.640 0.209; H 2.189 1.884 0.013; H 2.800 -0.638 0.469; H -3.210 -0.775 -3.065; H -1.972 1.733 0.975; H 1.128 -1.211 2.364; H -2.375 3.400 -2.293; H 0.491 0.594 -2.738; H -0.997 1.333 -4.539; H -1.084 1.517 2.252; H 1.776 -0.218 -2.216; H -0.304 -0.770 2.769; H 1.537 1.982 1.429; H 2.075 -2.002 0.257", "forms_compared_with_outer_waters": {"about": "Each is from its own search, and as DFT left it. Their free energies are by ωB97M-V and the learned potential's vibrations, and are unsure by about 10 kJ/mol. ", "forms": [{"form": "[Hf(H₃SiO₄)(OH)(H₂O)₅]²⁺", "spin": "singlet", "shape": "capped trigonal prismatic", "donors": {"O of H₃SiO₄": 1, "H₂O": 5, "OH": 1}, "the_ligands'_movable_protons_are_on": {"O": 3}, "free_energy_kJ_per_mol": 0}, {"form": "[Hf(H₃SiO₄)(OH)(H₂O)₆]²⁺", "spin": "singlet", "shape": "dodecahedral", "donors": {"O of H₃SiO₄": 1, "H₂O": 6, "OH": 1}, "the_ligands'_movable_protons_are_on": {"O": 3}, "free_energy_kJ_per_mol": 15}]}, "its_clusters_with_outer_waters": [{"hydrogen_bonds_given_to_the_outer_waters": 12, "hydrogen_bonds_taken_from_them": 3, "ωB97M-V_charge_on_them_e": 0.77, "B3LYP-D4_bonds_to_the_centre_Å": {"O of H₃SiO₄": [2.009], "OH": [2.005], "H₂O": [2.2, 2.266, 2.279, 2.293, 2.321]}, "ωB97M-V_chemical_potential_less_that_with_no_outer_waters_kJ_per_mol": -45.1}], "the_first_cluster's_B3LYP-D4_atoms_Å": "Hf 0.000 0.000 0.000; O -1.346 0.777 -1.274; Si -1.748 1.333 -2.733; O -2.695 2.666 -2.623; O -0.345 1.694 -3.539; O -2.554 0.212 -3.606; O 1.908 -1.295 0.264; O 1.519 1.589 0.604; O 0.044 -0.593 2.214; O -0.845 -1.792 -0.307; O -1.227 1.435 1.253; O 1.209 0.233 -1.823; H -0.508 -2.660 -0.006; H 2.473 1.350 0.488; H 2.750 -0.765 0.302; H -2.374 -0.731 -3.343; H -1.643 2.169 0.727; H 0.420 -1.485 2.433; H -2.602 3.137 -1.760; H 0.792 0.766 -2.545; H 0.000 2.626 -3.458; H -0.738 1.883 1.983; H 1.896 -0.375 -2.247; H -0.793 -0.508 2.698; H 1.393 1.972 1.513; H 1.896 -1.880 1.062; O 5.211 0.145 -2.139; H 5.339 0.956 -2.658; H 6.086 -0.275 -2.111; O 0.609 2.748 2.824; H 0.697 3.717 2.658; H 0.871 2.598 3.744; O 1.310 -2.925 2.329; H 1.865 -3.357 2.995; H 0.934 -3.629 1.744; O 0.579 4.072 -0.465; H 0.943 3.195 -0.223; H 0.779 4.644 0.307; O 0.547 4.206 -3.198; H 0.642 4.267 -2.218; H 1.437 4.354 -3.552; O 2.349 -3.496 -1.409; H 3.167 -3.926 -1.114; H 2.247 -2.714 -0.821; O 2.965 -1.251 -3.048; H 3.828 -0.877 -2.765; H 2.901 -2.136 -2.632; O -2.076 3.609 -0.144; H -2.511 4.324 0.345; H -1.133 3.894 -0.274; O 0.887 5.364 1.988; H 1.707 5.824 2.227; H 0.176 5.987 2.206; O 3.944 0.446 0.267; H 4.458 0.396 -0.578; H 4.596 0.468 0.984; O -1.987 -2.268 -2.715; H -1.304 -2.694 -3.255; H -1.553 -2.105 -1.833; O 0.276 -4.342 0.287; H -0.154 -5.205 0.192; H 0.975 -4.297 -0.403"}, {"species": "[Hf(H₃SiO₄)(OH)₂(H₂O)₃]⁺", "spin": "singlet", "coordination_number": 6, "shape": "distorted octahedral", "opposite_each_other": ["H₂O and O of H₃SiO₄", "H₂O and OH", "H₂O and OH"], "bonds_to_the_centre": [{"donor": "O of H₃SiO₄", "B3LYP-D4_lengths_Å": [2.017], "ωB97M-V_bond_orders": [0.75]}, {"donor": "OH", "B3LYP-D4_lengths_Å": [1.98, 1.983], "ωB97M-V_bond_orders": [0.92, 0.91]}, {"donor": "H₂O", "B3LYP-D4_lengths_Å": [2.268, 2.272, 2.299], "ωB97M-V_bond_orders": [0.35, 0.35, 0.32]}], "ωB97M-V_charges_e": {"Hf": 1.76, "H₃SiO₄": -0.46, "OH, on average": -0.43, "H₂O, on average": 0.19}, "the_ligands'_movable_protons_are_on": {"O": 3}, "most_positive_proton": {"on": "O", "ωB97M-V_charge_e": 0.449, "B3LYP-D4_bond_length_Å": 0.972}, "ωB97M-V_levels_eV": {"highest filled": -11.054, "lowest empty": 0.381}, "ωB97M-V_dipole_D": 19.41, "ωB97M-V_SMD_solvation_energy_kJ_per_mol": -444.7, "CCSD_T1_diagnostic": 0.0138, "B3LYP-D4_zero_point_energy_kJ_per_mol": 377.8, "symmetry_number": 1, "searched": {"relaxations by the learned potential": 220, "constitutions ranked by DFT": 23, "forms that DFT began to relax": 9}, "other_forms": [{"form": "[Hf(H₃SiO₄)(OH)₂(H₂O)₄]⁺", "spin": "singlet", "shape": "pentagonal bipyramidal", "donors": {"O of H₃SiO₄": 1, "H₂O": 4, "OH": 2}, "the_ligands'_movable_protons_are_on": {"O": 3}, "free_energy_above_it_with_no_outer_waters_kJ_per_mol": {"ωB97M-V": 18.7, "PBE0-D3(BJ)": 25.3, "r²SCAN-D4": 17.5, "LC-ωPBE-D3(BJ)": 25.3}}], "B3LYP-D4_harmonic_wavenumbers_cm⁻¹": "33 37 76 85 102 116 128 135 140 146 157 158 167 181 185 198 202 220 224 252 271 273 295 297 319 325 329 334 343 363 367 408 473 532 543 554 573 603 747 779 798 840 864 892 940 1011 1566 1569 1580 3353 3744 3747 3801 3811 3816 3818 3820 3824 3848 3851", "B3LYP-D4_atoms_Å": "Hf 0.000 0.000 0.000; O 0.487 1.955 0.091; Si 1.524 3.121 0.462; O 2.939 2.308 0.756; O 1.078 4.039 1.743; O 1.711 4.256 -0.701; O -1.941 0.079 0.384; O 0.156 -2.251 0.231; O 2.255 -0.216 0.175; O -0.096 -0.299 -1.958; O 0.259 -0.175 2.278; H 0.883 3.594 2.581; H -2.450 0.335 1.165; H 0.511 -2.785 -0.499; H 0.600 -0.417 -2.618; H 3.755 2.788 0.964; H 2.671 -0.975 0.614; H 1.114 -0.432 2.660; H 0.496 -2.639 1.055; H 1.968 3.969 -1.589; H -0.427 -0.603 2.816; H 2.742 0.603 0.446", "forms_compared_with_outer_waters": {"about": "Each is from its own search, and as DFT left it. Their free energies are by ωB97M-V and B3LYP-D4's vibrations, since the learned potential's were in doubt here.", "forms": [{"form": "[Hf(H₃SiO₄)(OH)₂(H₂O)₃]⁺", "spin": "singlet", "shape": "octahedral", "donors": {"O of H₃SiO₄": 1, "OH": 2, "H₂O": 3}, "the_ligands'_movable_protons_are_on": {"O": 3}, "free_energy_kJ_per_mol": 0}, {"form": "[Hf(H₃SiO₄)(OH)₂(H₂O)₄]⁺", "spin": "singlet", "shape": "capped trigonal prismatic", "donors": {"O of H₃SiO₄": 1, "H₂O": 4, "OH": 2}, "the_ligands'_movable_protons_are_on": {"O": 3}, "free_energy_kJ_per_mol": 13}]}, "its_clusters_with_outer_waters": [{"hydrogen_bonds_given_to_the_outer_waters": 9, "hydrogen_bonds_taken_from_them": 5, "ωB97M-V_charge_on_them_e": 0.48, "B3LYP-D4_bonds_to_the_centre_Å": {"O of H₃SiO₄": [2.009], "OH": [2.003, 2.025], "H₂O": [2.227, 2.234, 2.305]}, "ωB97M-V_chemical_potential_less_that_with_no_outer_waters_kJ_per_mol": -39.2}], "the_first_cluster's_B3LYP-D4_atoms_Å": "Hf 0.000 0.000 0.000; O 0.358 1.895 0.564; Si 1.403 2.961 1.177; O 2.390 2.024 2.134; O 0.704 4.139 2.063; O 2.257 3.730 0.017; O -1.884 0.118 -0.731; O 0.095 -2.231 -0.035; O 2.021 -0.410 1.030; O 0.899 0.087 -1.788; O -0.887 -0.332 2.016; H 0.226 3.836 2.877; H -2.666 0.206 -0.168; H 0.703 -2.636 -0.718; H 0.739 -0.498 -2.557; H 3.220 2.419 2.517; H 2.695 -0.834 0.417; H -0.354 -0.019 2.798; H 0.231 -2.745 0.825; H 2.540 3.135 -0.729; H -1.419 -1.135 2.257; H 2.410 0.416 1.410; O 0.287 -3.589 2.205; H 0.904 -3.067 2.769; H -0.611 -3.368 2.528; O 3.646 -1.602 -0.680; H 3.041 -2.198 -1.180; H 4.303 -2.187 -0.274; O -0.531 3.129 4.287; H -1.491 3.058 4.175; H -0.215 2.204 4.345; O 0.753 0.616 3.941; H 1.199 -0.235 4.133; H 1.401 1.098 3.378; O 4.606 3.131 3.142; H 5.394 2.938 2.609; H 4.828 2.813 4.032; O 0.168 -1.827 -3.707; H 0.177 -1.799 -4.675; H -0.788 -1.831 -3.428; O -2.312 -2.578 2.421; H -2.576 -2.883 1.520; H -3.109 -2.615 2.972; O -2.352 -1.686 -2.721; H -2.553 -2.464 -2.170; H -2.214 -0.973 -2.043; O -2.493 -3.336 -0.250; H -2.416 -4.299 -0.328; H -1.570 -3.002 -0.294; O 2.020 -1.850 3.450; H 2.140 -1.392 2.588; H 2.904 -2.142 3.719; O 1.714 -3.144 -1.942; H 1.782 -4.100 -2.084; H 1.213 -2.777 -2.714; O 2.883 1.939 -1.927; H 3.705 1.471 -1.717; H 2.178 1.238 -1.908"}], "notes_on_the_results": {"doubts": ["[Hf(H₃SiO₄)(OH)(H₂O)₅]²⁺: Psi4's energy in water changes by 0.12 eV on another tiling of its cavity."]}, "run_times": ["a search by a learned potential (OrbMol-v2, with a cheap continuum), with single points and forces by B3LYP-D4 in C-PCM water in PySCF, 3 runs (28 to 32 atoms): 464 to 685 s each on 16 vCPUs (AMD EPYC, Intel Xeon).", "relaxation of the likeliest forms by B3LYP-D4 in C-PCM water, in PySCF, 2 runs (28 to 29 atoms): 761 to 1,012 s each on 16 vCPUs (AMD EPYC, Intel Xeon).", "a search by a learned potential (OrbMol-v2, with a cheap continuum), with single points by B3LYP-D4 in C-PCM water in PySCF (3 atoms): 18 s on 8 vCPUs (AMD EPYC).", "relaxation of the likeliest forms by B3LYP-D4 in C-PCM water, in PySCF (3 atoms): 17 s on 4 vCPUs (AMD EPYC).", "vibrations by B3LYP-D4 in C-PCM water, in PySCF (3 atoms): 5 s on 4 vCPUs (AMD EPYC).", "def2-TZVPD single points in PySCF, in four functionals in SMD water, and in ωB97M-V also in C-PCM and a vacuum, 6 runs (3 to 26 atoms): 11 to 1,207 s each on 4 vCPUs (AMD EPYC, Intel Xeon).", "def2-TZVPD single points in PySCF, in four functionals in SMD water, and in ωB97M-V also in C-PCM and a vacuum, 3 runs (28 to 29 atoms): 721 to 808 s each on 8 vCPUs (AMD EPYC).", "vibrations by B3LYP-D4 in C-PCM water, in PySCF, 5 runs (22 to 29 atoms): 660 to 1,887 s each on 16 vCPUs (AMD EPYC, Intel Xeon).", "a search of outer waters by a learned potential (OrbMol-v2, with a cheap continuum), 4 runs (58 to 65 atoms): 828 to 1,269 s each on 32 vCPUs (AMD EPYC, Intel Xeon).", "relaxation with outer waters by B3LYP-D4 in C-PCM water, in PySCF, 6 runs (61 to 65 atoms): 851 to 1,881 s each on 32 vCPUs (AMD EPYC, Intel Xeon).", "a search of outer waters by a learned potential (OrbMol-v2, with a cheap continuum), with a closed-shell stand-in for the centre, 4 runs (58 to 65 atoms): 1,430 to 2,856 s each on 32 vCPUs (AMD EPYC).", "def2-TZVPD single points in PySCF, in three functionals in SMD water, 4 runs (58 to 65 atoms): 948 to 1,387 s each on 32 vCPUs (AMD EPYC).", "vibrations with outer waters by B3LYP-D4 in C-PCM water, in PySCF, 10 runs (58 to 62 atoms): 1,661 to 3,194 s each on 32 vCPUs (AMD EPYC, Intel Xeon).", "a search for forms with more bound waters by a learned potential (OrbMol-v2, with a cheap continuum), with single points by B3LYP-D4 in C-PCM water in PySCF (28 atoms): 65 s on 8 vCPUs (Intel Xeon).", "relaxation with outer waters by B3LYP-D4 in C-PCM water, in PySCF, 2 runs (58 atoms): 994 to 1,018 s each on 16 vCPUs (AMD EPYC).", "ωB97M-V/def2-QZVPPD single point in SMD water, in PySCF, 2 runs (22 to 26 atoms): 217 to 243 s each on 16 vCPUs (AMD EPYC, Intel Xeon).", "ωB97M-V/def2-QZVPPD single point in SMD water, in PySCF (3 atoms): 8 s on 4 vCPUs (AMD EPYC)."]}